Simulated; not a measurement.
{"formula": "RuSb4", "space_group": "C2/c", "property": "electric field gradients and quadrupole couplings", "method": {"name": "r²SCAN+rVV10", "program": "dft", "known_error": "In our tests on 74 crystals, 83 quadrupole couplings of various elements lay typically 10% from the measured ones, and within 25% four times in five, though small ones can be far off."}, "notes": ["The gradients are for atoms at rest. Vzz is the tensor's principal value of largest size. A coupling is the size of eQVzz/h, for the isotope's tabulated quadrupole moment Q (Stone, IAEA, INDC(NDS)-0833, 2021). A site's number counts its element's sites in the structure's order.", "Spin–orbit coupling is left out, which can move the gradients at and beside Sb. In our tests it moved some heavy elements' by next to nothing, and Bi's in Bi₂Se₃ by over half."], "caution": "Some of these results are doubtful; see the notes after them.", "structure": {"cell": {"a": 6.232, "b": 12.541, "c": 7.291, "beta": 112.83}, "sites": [["Ru", "4e", 0, 0.0788, 0.25], ["Sb", "8f", 0.2393, 0.2733, 0.8076], ["Sb", "8f", 0.2447, 0.0628, 0.6461]], "relaxed_in": "r²SCAN+rVV10", "starting_structure": "a calculated one from the Alexandria database"}, "values": {"sites": {"Ru": {"Vzz_1e21_V_per_m2": 3.04, "asymmetry": 0.1, "isotope": "101Ru", "quadrupole_coupling_size_MHz": 33.8, "highest_NQR_line_MHz": 10.1}, "Sb1": {"Vzz_1e21_V_per_m2": -14.7, "asymmetry": 0.14, "Vzz_axis": "at 12° to its shortest bond (to Ru)", "isotope": "121Sb", "quadrupole_coupling_size_MHz": 193, "highest_NQR_line_MHz": 57.8}, "Sb2": {"Vzz_1e21_V_per_m2": -29.7, "asymmetry": 0.48, "Vzz_axis": "at 34° to its shortest bond (to Ru)", "isotope": "121Sb", "quadrupole_coupling_size_MHz": 390, "highest_NQR_line_MHz": 112}}}, "ground_state": {"method": "r²SCAN+rVV10", "program": "dft", "energy_above_hull_meV_per_atom": 97, "magnetic_order": "none"}, "notes_on_the_results": {"notes": ["By Löwdin's projections, Sb1's p orbital along the axis of Vzz holds 1.16 electrons, and the two across it 1.04 each on average; Sb2's p orbital along the axis of Vzz holds 1.26 electrons, and the two across it 0.98 each on average. These counts move charge from anions to cations, so they compare only between sites with like neighbours, and to about 0.03 electron. In our tests such counts followed large changes of a gradient, but not always those of about 10%.", "At Ru, a coarser mesh of k-points may change the gradient by up to a quarter, or by 0.04 × 10²¹ V/m² where it is small.", "The remaining notes are on the crystal's structure and ground state.", "The ground state's bands, in r²SCAN+rVV10, touch or overlap only slightly, and that functional can close a real gap."]}, "run_times": {"this_property": ["r²SCAN+rVV10 single point with electric field gradients, 2 runs (10 atoms): 26 s (800 k-points) and 71 s (1,859 k-points) on 16 vCPUs (Intel Xeon).", "r²SCAN+rVV10 single point (10 atoms, 420 k-points): 39 s on 16 vCPUs (Intel Xeon).", "Together these used 36 vCPU-minutes."]}}